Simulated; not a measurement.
{"guest": "N", "face": "RuAl(110)", "about": "N on the face and between the atoms under it. That bears on whether it gathers at the face of a growing film of RuAl, or is buried in it. The face was cut from the crystal with a = 2.99 Å, with Al and Ru outermost. In r²SCAN+rVV10 a thinner clean slab has a lower magnetic state, which isn't used.", "coverage": "4 N atoms in the cell, or 5.3 on each nm². One goes under the face while the others stay on their sites.", "method": "Plane-wave PAW DFT in VASP 6.6.1, with its usual datasets at 450 eV. rev-vdW-DF2 made the structures, from the proposals of the learned potential PET-MAD. RPBE, BEEF-vdW and r²SCAN+rVV10 are single points on those, with all lengths scaled to each one's own lattice. The face is an ideal one, in a small cell with no other defect, and energies are electronic unless they say otherwise. The slab is Al36Ru36, 10.6 Å thick with its lowest 24 atoms held, in a cell of 0.76 nm² by 24.1 Å. Its k-mesh is 3×3 for structures and 4×4 shifted for energies, which are extrapolated from a Gaussian smearing of 0.2 eV, and have a dipole correction. The slab's runs have no spin, and each state was tested for a magnet from one start in rev-vdW-DF2. Against rev-vdW-DF2's, lengths are +1.0% in RPBE, +0.6% in BEEF-vdW, -0.4% in r²SCAN+rVV10. A depth is measured from the surface that a ball of radius 4 Å traces as it rolls over the film's nuclei. An atom is on the face where that is negative, shallow down to 2.15 Å, and deep from there to 4.3 Å.", "search": "PET-MAD relaxed 64 layers on the lone atom's sites, and DFT 3 of them. The layer is the lowest whose atoms all stay apart and on the face. The atom that goes under is PET-MAD's most weakly bound, among those whose removal moves no other by over 0.9 Å, if there are any. PET-MAD relaxed 480 starts of that atom, on the face and under it, and found 90 minima that leave the other atoms on their sites. DFT relaxed the lowest few of each zone. A zone's state is the lowest that ended there. Any structure in which whole planes of the film had slid was set aside, even if lower, since these values are for the unfaulted film. PET-MAD then tried 96 bands between near minima, and 48 pushes of the atom. A top is the highest saddle that DFT converged on the lowest route that was found between two states, and was followed down on both sides. A route may begin at any site on the face whose depth is less than −0.8 Å, since moves along the face are taken to be easier. A lower state or route may exist, and a hop this near the face needn't have the bulk's barrier.", "known_errors": ["Our check against measurements, mostly quoted ones, had only lone atoms in pure metals, with no halogen and only two on a lattice site. It added the interstitials' zero-point energies. For the deepest H's energy against the enthalpy of solution in the bulk, in 14 cases (H), rev-vdW-DF2 was off by a mean 0.11 eV (24% of their mean size), and by 21% in the changes between them, which met our mark. The first figure is 42% in RPBE, 52% in BEEF-vdW and 23% in r²SCAN+rVV10. For the face's state against the deepest, beside the enthalpy of segregation, in 15 cases (C, S, Si and H), rev-vdW-DF2 was off by a mean 0.29 eV (23% of their mean size), and by 56% in the changes between them, which missed our mark. The first figure is 25% in RPBE, 25% in BEEF-vdW and 30% in r²SCAN+rVV10. Those on a lattice site were off by 0.70 eV (50%) and 0.75 eV (79%), against measurements that we had marked beforehand as weak.", "For the barriers against measured ones, most of which are of diffusion in the bulk and were set beside the inner hop's, in 15 cases (C, H, N and O), rev-vdW-DF2 was off by a mean 0.24 eV (18% of their mean size), and by 34% in the changes between them, which missed our mark. The first figure is 17% in RPBE, 19% in BEEF-vdW and 19% in r²SCAN+rVV10.", "In random samples, the differences between a case's states and tops moved by a mean 0.01 eV (1% of their mean size) and at most 0.10 eV, in 174 cases, with two more k-points each way in rev-vdW-DF2. Lone atoms' formation energies then moved by a mean 0.01 eV (1% of their mean size) and at most 0.14 eV, in 171 cases. The Bader charges' grid wasn't tested.", "Our DFT code, a second code with its own datasets, differed on the energies between states and tops by a mean 0.02 eV (1% of their mean size) and at most 0.14 eV, in 122 cases, and in r²SCAN+rVV10 by a mean 0.02 eV (1% of their mean size) and at most 0.15 eV, in 122 cases. It didn't repeat the formation energies.", "On lattice sites, a larger slab moved those differences in rev-vdW-DF2 by a mean 0.11 eV (13% of their mean size) and at most 0.53 eV, in 18 cases, and the formation energies by a mean 0.09 eV (5% of their mean size) and at most 0.59 eV, in 20 cases.", "Between the atoms, a larger slab moved those differences in rev-vdW-DF2 by a mean 0.08 eV (4% of their mean size) and at most 0.37 eV, in 9 cases, and the formation energies by a mean 0.05 eV (4% of their mean size) and at most 0.20 eV, in 9 cases.", "With three times the starts, on the same potential, 1 of 119 states and 1 of 15 tops were new or over 0.05 eV lower."], "states": {"on the face": {"mean_formation_energy_eV": {"from": "NH3 less 3/2 H2, in the gas", "rev-vdW-DF2": 0.11, "RPBE": 0.47, "BEEF-vdW": 0.31, "r²SCAN+rVV10": 0.21, "range": "0.36 eV, 131% of their mean size", "signs": "agree"}, "in_rev-vdW-DF2": {"depth_Å": -1.33, "height_over_the_clean_face's_outermost_atoms_Å": 1.11, "nearest_neighbours_Å": {"Ru": [1.87, 1.91], "Al": [1.91]}, "nearest_other_guest_Å": 3.37, "bader_charge_e": -1.13, "largest_move_of_a_film_atom_Å": 0.25, "strain_energy_of_the_film_without_its_guests_on_the_structures_mesh_eV": 1.07, "wavenumbers_cm-1": "404 484 593", "it_and_its_neighbours_Å": "N 0.00 0.00 1.11; Ru -0.26 -1.51 0.04; Al 1.47 0.57 0.03; Ru -1.23 1.15 0.21; N 2.99 4.23 1.11; N -2.46 2.31 1.11; N 3.52 -1.93 1.11"}}, "shallow": {"energy_over_that_on_the_face_eV": {"rev-vdW-DF2": 0.79, "RPBE": 1.13, "BEEF-vdW": 0.99, "r²SCAN+rVV10": 0.92, "range": "0.34 eV, 36% of their mean size", "signs": "agree"}, "in_rev-vdW-DF2": {"depth_Å": 0.79, "height_over_the_clean_face's_outermost_atoms_Å": -0.93, "nearest_neighbours_Å": {"Al": [1.88, 1.9], "Ru": [2.06, 2.12, 2.19, 2.21]}, "nearest_other_guest_Å": 3.65, "bader_charge_e": -1.68, "largest_move_of_a_film_atom_Å": 0.56, "strain_energy_of_the_film_without_its_guests_on_the_structures_mesh_eV": 1.72, "wavenumbers_cm-1": "386 512 636", "it_and_its_neighbours_Å": "N 0.00 0.00 -0.93; Al 1.13 0.52 -2.33; Al -1.23 -0.22 0.51; Ru -0.47 -1.67 -2.05; Ru 1.47 -1.18 0.03; Ru -1.51 1.09 -2.08; Ru 0.33 1.94 0.07; N 0.76 3.42 1.09; N 4.30 1.63 1.12; N 1.36 -2.68 1.14"}}, "deep": {"energy_over_that_on_the_face_eV": {"rev-vdW-DF2": 0.85, "RPBE": 1.13, "BEEF-vdW": 1.0, "r²SCAN+rVV10": 0.85, "range": "0.28 eV, 29% of their mean size", "signs": "agree"}, "in_rev-vdW-DF2": {"depth_Å": 3.91, "height_over_the_clean_face's_outermost_atoms_Å": -4.21, "nearest_neighbours_Å": {"Al": [1.83, 1.83], "Ru": [2.11, 2.11, 2.11, 2.13]}, "nearest_other_guest_Å": 6.16, "bader_charge_e": -1.64, "largest_move_of_a_film_atom_Å": 0.34, "strain_energy_of_the_film_without_its_guests_on_the_structures_mesh_eV": 1.61, "wavenumbers_cm-1": "470 504 740", "it_and_its_neighbours_Å": "N 0.00 0.00 -4.21; Al -0.61 1.72 -4.19; Al 0.62 -1.73 -4.20; Ru -1.99 -0.70 -4.20; Ru 1.99 0.69 -4.21; Ru 0.00 0.00 -6.33; Ru 0.00 -0.01 -2.08; N 2.22 2.27 1.09; N -3.08 0.41 1.11; N -0.13 4.69 1.15"}}}, "barriers": {"rates": "By transition-state theory for one atom, at kT/h over the highest in free energy of the top and the two states, with no tunnelling or count of equivalent paths. Only that atom vibrates, harmonically and as in rev-vdW-DF2, with modes under 50 cm⁻¹ raised to that. At a top it has the two modes across its own motion.", "°C": [200, 300, 400], "from the face to the shallow state": {"route": "PET-MAD's route has 1 saddle.", "inward": {"barrier_eV": {"rev-vdW-DF2": 1.29, "RPBE": 1.41, "BEEF-vdW": 1.37, "r²SCAN+rVV10": 1.47, "range": "0.18 eV, 13% of their mean size"}, "rev-vdW-DF2_zero_point_change_to_the_top_eV": -0.02, "rev-vdW-DF2_prefactor_at_300_°C_per_s": "7.1e+12", "log10_rate_constant_per_s": {"rev-vdW-DF2": [-0.7, 1.7, 3.4], "RPBE": [-2.0, 0.6, 2.5], "BEEF-vdW": [-1.6, 1.0, 2.8], "r²SCAN+rVV10": [-2.7, 0.0, 2.0], "range": [2.0, 1.7, 1.4]}}, "outward": {"barrier_eV": {"rev-vdW-DF2": 0.5, "RPBE": 0.28, "BEEF-vdW": 0.37, "r²SCAN+rVV10": 0.55, "range": "0.27 eV, 64% of their mean size"}, "rev-vdW-DF2_zero_point_change_to_the_top_eV": -0.02, "rev-vdW-DF2_prefactor_at_300_°C_per_s": "7.3e+12", "log10_rate_constant_per_s": {"rev-vdW-DF2": [7.7, 8.7, 9.3], "RPBE": [10.1, 10.6, 10.9], "BEEF-vdW": [9.1, 9.8, 10.3], "r²SCAN+rVV10": [7.2, 8.2, 8.9], "range": [2.9, 2.4, 2.0]}}, "top_in_rev-vdW-DF2": {"depth_Å": -0.11, "height_over_the_clean_face's_outermost_atoms_Å": -0.28, "nearest_neighbours_Å": {"Al": [1.87, 2.05], "Ru": [1.91, 1.93]}, "nearest_other_guest_Å": 3.37, "bader_charge_e": -1.62, "largest_move_of_a_film_atom_Å": 0.38, "strain_energy_of_the_film_without_its_guests_on_the_structures_mesh_eV": 1.54, "wavenumbers_cm-1": "476 726", "it_and_its_neighbours_Å": "N 0.00 0.00 -0.28; Al -1.76 -0.48 0.15; Ru 1.14 -1.49 0.07; Ru -0.07 1.92 -0.04; Al 0.52 0.26 -2.25; N 0.22 3.34 1.14; N 3.78 1.41 1.10; N 0.79 -2.93 1.19"}, "minima_on_its_two_sides_in_rev-vdW-DF2": {"outer": {"is": "on the face", "depth_Å": -0.94, "eV_against_the_top_on_the_structures_mesh": -0.76}, "inner": {"is": "shallow", "depth_Å": 0.79, "eV_against_the_top_on_the_structures_mesh": -0.48}}}, "from the shallow state to the deep state": {"route": "PET-MAD's route has 6 saddles, of which DFT tried the highest 4. DFT tried the tops of 3 routes.", "inward": {"no_single_barrier_or_rate": "In rev-vdW-DF2 on the structures' mesh, the route passes a minimum 0.20 eV under this state, at a depth of -0.6 Å, from which it has to climb 2.20 eV. That minimum would hold the atom, and the top's height wouldn't give the time that this way takes.", "top_over_this_state_eV": {"rev-vdW-DF2": 1.97, "RPBE": 1.8, "BEEF-vdW": 1.89, "r²SCAN+rVV10": 2.12, "range": "0.32 eV, 16% of their mean size"}}, "outward": {"barrier_eV": {"rev-vdW-DF2": 1.92, "RPBE": 1.79, "BEEF-vdW": 1.89, "r²SCAN+rVV10": 2.19, "range": "0.40 eV, 21% of their mean size"}, "rev-vdW-DF2_zero_point_change_to_the_top_eV": -0.04, "rev-vdW-DF2_prefactor_at_300_°C_per_s": "9.8e+12", "log10_rate_constant_per_s": {"rev-vdW-DF2": [-7.1, -3.5, -1.0], "RPBE": [-5.7, -2.4, -0.1], "BEEF-vdW": [-6.8, -3.3, -0.8], "r²SCAN+rVV10": [-10.0, -5.9, -3.1], "range": [4.3, 3.5, 3.0]}}, "top_in_rev-vdW-DF2": {"depth_Å": 2.76, "height_over_the_clean_face's_outermost_atoms_Å": -2.84, "nearest_neighbours_Å": {"Ru": [1.86, 1.9], "Al": [1.88, 2.07]}, "nearest_other_guest_Å": 4.43, "bader_charge_e": -1.55, "largest_move_of_a_film_atom_Å": 0.34, "strain_energy_of_the_film_without_its_guests_on_the_structures_mesh_eV": 2.1, "wavenumbers_cm-1": "371 752", "it_and_its_neighbours_Å": "N 0.00 0.00 -2.84; Ru -0.69 -0.55 -4.48; Al -1.16 1.20 -1.97; Ru 1.58 0.33 -1.84; Al 0.01 -1.93 -2.08; N 3.63 2.60 1.15; N -1.62 0.78 1.21; N 1.34 5.06 1.17"}, "minima_on_its_two_sides_in_rev-vdW-DF2": {"outer": {"is": "shallow", "depth_Å": 1.99, "eV_against_the_top_on_the_structures_mesh": -1.46}, "inner": {"is": "deep", "depth_Å": 2.96, "eV_against_the_top_on_the_structures_mesh": -0.32}}}}, "run_times": ["rev-vdW-DF2 single points on a crystal at several volumes in VASP (2 atoms): 379 s on 16 vCPUs (AMD EPYC).", "RPBE single points on a crystal at several volumes in VASP (2 atoms): 29 s on 16 vCPUs (AMD EPYC).", "BEEF-vdW single points on a crystal at several volumes in VASP (2 atoms): 378 s on 16 vCPUs (AMD EPYC).", "r²SCAN+rVV10 single points on a crystal at several volumes in VASP (2 atoms): 96 s on 16 vCPUs (AMD EPYC).", "a search with the learned potential PET-MAD, 9 runs (72 to 76 atoms): 19 to 4,248 s each on 16 vCPUs (AMD EPYC, Intel Xeon).", "rev-vdW-DF2 relaxation of a slab in VASP, with the learned potential PET-MAD choosing the steps, 18 runs (72 to 76 atoms): 444 to 2,002 s each on 16 vCPUs (AMD EPYC, Intel Xeon).", "rev-vdW-DF2 single point on a slab in VASP, with Bader's charges by critic2, 9 runs (72 to 76 atoms): 568 to 957 s each on 16 vCPUs (AMD EPYC, Intel Xeon).", "RPBE, BEEF-vdW and r²SCAN+rVV10 single points on a slab in VASP, 6 runs (72 to 76 atoms): 2,503 to 4,390 s each on 16 vCPUs (AMD EPYC, Intel Xeon).", "rev-vdW-DF2 test for spin in VASP (72 atoms): 2,730 s on 16 vCPUs (Intel Xeon).", "rev-vdW-DF2 test for spin, force constants of a guest, and single point without it in VASP, 6 runs (76 atoms): 2,438 to 6,254 s each on 16 vCPUs (AMD EPYC, Intel Xeon).", "rev-vdW-DF2 search for a saddle in VASP, with the learned potential PET-MAD choosing the steps, 10 runs (76 atoms): 1,464 to 3,141 s each on 16 vCPUs (AMD EPYC, Intel Xeon).", "rev-vdW-DF2 relaxations from a saddle's two sides in VASP, with the learned potential PET-MAD choosing the steps, 2 runs (76 atoms): 2,274 to 3,743 s each on 16 vCPUs (AMD EPYC).", "rev-vdW-DF2 relaxation of a molecule, and its single points in four functionals, in VASP, 2 runs (2 to 4 atoms): 132 to 197 s each on 16 vCPUs (AMD EPYC, Intel Xeon)."]}